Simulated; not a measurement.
{"material": "PbHf₀.₂₅Sn₀.₇₅O₃/KTa₀.₂₅Nb₀.₇₅O₃ on KTa₀.₂₅Nb₀.₇₅O₃(001)", "family": "junctions of perovskite oxides", "design": {"substrate": "KTa0.25Nb0.75O3", "face": "001", "first": "PbHf0.25Sn0.75O3", "second": "KTa0.25Nb0.75O3"}, "junction": "PbHf₀.₂₅Sn₀.₇₅O₃/KTa₀.₂₅Nb₀.₇₅O₃ on KTa₀.₂₅Nb₀.₇₅O₃(001)", "structure": "perovskite", "substrate": "KTa₀.₂₅Nb₀.₇₅O₃", "face": "(001)", "method": {"program": "dft", "version": "0.2.0 for most permittivities and relaxations of superlattices", "settings": "PAW at 520 eV. Each layer is relaxed in r²SCAN as a strained bulk crystal. Its band edges are those of a dielectric-dependent hybrid, which is PBE0 with its share of exact exchange set once to the inverse of the layer's electronic permittivity in r²SCAN. r²SCAN adds the shifts from a finer k-mesh and from spin–orbit coupling. The potentials at the atoms of an r²SCAN superlattice line up the two layers, whose middles are held while the interfaces relax, and the barriers are the mean of its two interfaces'."}, "check_against_measurements": {"summary": "The barrier for holes was compared with five measured junctions (Schafranek et al., 2011; Treske et al., 2015; Baniecki et al., 2017; Kim et al., 2019; Hoffmann et al., 2026), which are too few for a verdict. Two of the five are photoemission values that their authors think 0.3 and 0.4 eV too small, and two more junctions were left out since laboratories disagree. Its mean error was 0.58 eV in a value, more than the measured values' mean size of 0.34 eV, and 0.43 eV in a change between two junctions, which beats predicting no change (0.73 eV) only through one of the five. Two barriers calculated as 1.1 eV were measured as 0.16 and 0.30 eV, and one calculated as −0.54 eV as 0.15 eV. HSE06, which hadn't been chosen beforehand, did better on the same five, with 0.37 eV in a value and 0.16 eV in a change. The barrier for electrons did worse than predicting no change, with a mean error of 1.2 eV on six junctions, whose values were derived from valence offsets and gaps, or from tunnelling fits that their authors call underestimates (Kim et al., 2017 and 2019; Cho et al., 2021). Alloys and the gaps are unchecked.", "properties": {"barrier for holes": {"bar": "missed, with too few cases, an error in a change of 0.43 eV, against a bar of 0.35 and 0.73 for predicting no change, and an error in a value of 0.58 eV, against a bar of 0.17", "least_change_taken_as_resolved": "0.75 eV"}}, "failed": {"barrier for electrons": "an error in a change of 0.83 eV, against a bar of 0.13 and 0.27 for predicting no change"}}, "warnings": "An alloy is one small ordered cell, the interfaces are undoped, and the atoms don't vibrate. Whether a layer could be grown, or would relax its strain, separate or take another structure, is untested. Each bulk layer keeps a centre of inversion, so a ferroelectric is calculated unpolarised. The superlattice's free planes can polarise. In five junctions with a titanate, barring their moves in the plane changed the r²SCAN line-up by up to 0.05 eV. Relaxed in the DFT code's r²SCAN, eleven alloys' lattice constants lay from 0.1% below to 0.8% above the interpolated ones, so an alloy's strains can be out by that much. Two B cations in equal amounts are in rock-salt order, whose gap may be far from a random alloy's. The layers share an AO plane at one interface and a BO₂ plane at the other, and the barriers are the mean of the two. Those planes leave no charge even where the cations' valences differ, so any electron gas is left out.", "definitions": "The barrier for electrons is the second layer's conduction edge less the first's, and that for holes is the first's valence edge less the second's. Of the four methods, the last is the result, and the only one that the check against measurements speaks of. The substrate only sets the lattice in the plane. Strain is positive under tension, against a lattice that in an alloy is interpolated linearly between calculated ones.", "barriers_from_the_first_layer_into_the_second_eV": {"r²SCAN": {"electrons": -1.265, "holes": 0.347}, "HSE06": {"electrons": -1.178, "holes": 0.556}, "dielectric-dependent hybrid": {"electrons": -1.155, "holes": 0.51}, "that hybrid with spin–orbit coupling": {"electrons": -0.834, "holes": 0.495}}, "calculated_alignment": "staggered (type II)", "layers": [{"material": "PbHf₀.₂₅Sn₀.₇₅O₃", "is_an_ordered_model_of_an_alloy": true, "strains_along_the_cell_vectors_in_the_plane_percent": [-2.15, -2.15], "principal_strains_in_the_plane_percent": [-2.15, -2.15], "strain_along_the_growth_percent": 2.36, "mean_bonds_A": {"Hf–O": 2.068, "Sn–O": 2.056}, "mean_B_O_B_angles_degrees": {"in the plane": 157.3, "across the plane": 166.8}, "electronic_permittivity_r2scan": 5.57, "share_of_exact_exchange": 0.179, "orbitals_of_the_edges_r2scan": {"valence": {"O 2s": 0.007, "O 2p": 0.705, "Sn 5p": 0.009, "Pb 6s": 0.268, "Pb 6p": 0.01}, "conduction": {"O 2s": 0.136, "O 2p": 0.057, "Hf 5d": 0.014, "Pb 6p": 0.789}}, "gap_eV": {"r²SCAN": 2.911, "HSE06": 3.504, "dielectric-dependent hybrid": 3.688, "that hybrid with spin–orbit coupling": 3.357}, "structure_before_relaxing_A": {"symbols": ["O", "O", "O", "O", "O", "O", "O", "O", "O", "O", "O", "O", "Hf", "Sn", "Sn", "Sn", "Pb", "Pb", "Pb", "Pb"], "cell": [[5.649, 0.0, 0.0], [0.0, 5.649, 0.0], [0.0, 0.0, 8.271056]], "positions": [[1.271025, 1.553475, -0.206783], [4.095525, 1.271025, 0.206783], [1.553475, 4.377975, -0.206783], [4.377975, 4.095525, 0.206783], [0.282441, 0.0, 2.067764], [2.542059, 2.8245, 2.067764], [1.553475, 1.271025, 4.342311], [4.377975, 1.553475, 3.928745], [1.271025, 4.095525, 4.342311], [4.095525, 4.377975, 3.928745], [-0.282441, 0.0, 6.203292], [3.106941, 2.8245, 6.203292], [0.0, 0.0, 0.0], [2.8245, 2.8245, 0.0], [0.0, 0.0, 4.135528], [2.8245, 2.8245, 4.135528], [2.8245, 0.0, 2.067764], [0.0, 2.8245, 2.067764], [2.8245, 0.0, 6.203292], [0.0, 2.8245, 6.203292]]}, "structure_after_relaxing_A": {"symbols": ["O", "O", "O", "O", "O", "O", "O", "O", "O", "O", "O", "O", "Hf", "Sn", "Sn", "Sn", "Pb", "Pb", "Pb", "Pb"], "cell": [[5.649, 0.0, 0.0], [0.0, 5.649, 0.0], [0.042252, -0.046037, 8.35682]], "positions": [[1.214989, 1.62302, 8.199619], [3.967022, 1.161629, 0.000754], [1.724229, 4.441335, 8.356065], [4.476263, 3.979943, 0.157201], [0.164403, 0.136292, 2.104329], [2.643313, 2.622861, 2.104251], [1.716598, 1.107874, 4.345905], [4.552267, 1.684997, 4.175468], [1.138985, 3.917966, 4.181352], [3.974654, 4.49509, 4.010915], [5.526849, -0.182329, 6.252491], [3.047939, 2.980102, 6.252568], [-0.0, -0.0, 0.0], [2.8245, 2.8245, -0.0], [0.021126, -0.023018, 4.17841], [2.845626, 2.801482, 4.17841], [2.786351, 0.053256, 2.076414], [0.0696, 2.774105, 2.120352], [2.904901, -0.099292, 6.280406], [-0.027349, 2.828859, 6.236468]]}}, {"material": "KTa₀.₂₅Nb₀.₇₅O₃", "is_an_ordered_model_of_an_alloy": true, "strains_along_the_cell_vectors_in_the_plane_percent": [0.0, 0.0], "principal_strains_in_the_plane_percent": [0.0, 0.0], "strain_along_the_growth_percent": 0.01, "mean_bonds_A": {"Ta–O": 1.996, "Nb–O": 1.998}, "mean_B_O_B_angles_degrees": {"in the plane": 180.0, "across the plane": 180.0}, "electronic_permittivity_r2scan": 5.52, "share_of_exact_exchange": 0.181, "orbitals_of_the_edges_r2scan": {"valence": {"O 2p": 1.0}, "conduction": {"Ta 5d": 0.015, "Nb 4d": 0.985}}, "gap_eV": {"r²SCAN": 1.993, "HSE06": 2.881, "dielectric-dependent hybrid": 3.043, "that hybrid with spin–orbit coupling": 3.019}, "structure_before_relaxing_A": {"symbols": ["O", "O", "O", "O", "O", "O", "O", "O", "O", "O", "O", "O", "Ta", "Nb", "Nb", "Nb", "K", "K", "K", "K"], "cell": [[5.649, 0.0, 0.0], [0.0, 5.649, 0.0], [0.0, 0.0, 7.989]], "positions": [[1.271025, 1.553475, -0.199722], [4.095525, 1.271025, 0.199722], [1.553475, 4.377975, -0.199722], [4.377975, 4.095525, 0.199722], [0.282454, 0.0, 1.99725], [2.542046, 2.8245, 1.99725], [1.271025, 1.553475, 4.194222], [4.095525, 1.271025, 3.794778], [1.553475, 4.377975, 4.194222], [4.377975, 4.095525, 3.794778], [-0.282454, 0.0, 5.99175], [3.106954, 2.8245, 5.99175], [0.0, 0.0, 0.0], [2.8245, 2.8245, 0.0], [0.0, 0.0, 3.9945], [2.8245, 2.8245, 3.9945], [2.8245, 0.0, 1.99725], [0.0, 2.8245, 1.99725], [2.8245, 0.0, 5.99175], [0.0, 2.8245, 5.99175]]}, "structure_after_relaxing_A": {"symbols": ["O", "O", "O", "O", "O", "O", "O", "O", "O", "O", "O", "O", "Ta", "Nb", "Nb", "Nb", "K", "K", "K", "K"], "cell": [[5.649, 0.0, 0.0], [0.0, 5.649, 0.0], [1.2e-05, -1e-05, 7.989655]], "positions": [[1.411068, 1.411091, 7.989617], [4.237901, 1.411053, 4.5e-05], [1.411111, 4.237938, 7.98961], [4.237943, 4.2379, 3.8e-05], [0.0001, -1.1e-05, 1.995743], [2.8244, 2.824479, 1.997378], [1.412139, 1.412164, 3.994866], [4.236888, 1.412089, 3.99478], [1.412124, 4.236901, 3.994875], [4.236873, 4.236826, 3.994789], [5.648912, 1e-06, 5.993912], [2.824612, 2.824512, 5.992277], [0.0, 0.0, -0.0], [2.8245, 2.8245, -0.0], [6e-06, -5e-06, 3.994828], [2.824506, 2.824495, 3.994828], [2.824536, -2.1e-05, 2.000396], [-2.4e-05, 2.824503, 2.000388], [2.824476, 1.1e-05, 5.989259], [3.6e-05, 2.824488, 5.989267]]}}], "superlattice": {"thicknesses_A": {"KTa₀.₂₅Nb₀.₇₅O₃": 22.0, "PbHf₀.₂₅Sn₀.₇₅O₃": 27.2}, "atoms_held": [1, 3, 6, 8, 11, 14, 17, 20, 23, 26, 29, 31, 34, 36, 39, 42, 45, 48, 51, 53, 56, 59, 63, 66, 70, 73, 76, 79, 82, 85, 89, 92, 95, 98, 102, 105, 108, 111, 115, 118], "structure_before_relaxing_A": {"symbols": ["O", "O", "O", "O", "O", "O", "O", "O", "O", "O", "O", "O", "O", "O", "O", "O", "O", "O", "O", "O", "O", "O", "O", "O", "O", "O", "O", "O", "O", "O", "O", "O", "O", "Ta", "Ta", "Ta", "Nb", "Nb", "Nb", "Nb", "Nb", "Nb", "Nb", "Nb", "K", "K", "K", "K", "K", "K", "K", "K", "K", "K", "K", "O", "O", "O", "O", "O", "O", "O", "O", "O", "O", "O", "O", "O", "O", "O", "O", "O", "O", "O", "O", "O", "O", "O", "O", "O", "O", "O", "O", "O", "O", "O", "O", "O", "O", "O", "O", "O", "O", "O", "Hf", "Hf", "Hf", "Sn", "Sn", "Sn", "Sn", "Sn", "Sn", "Sn", "Sn", "Sn", "Sn", "Pb", "Pb", "Pb", "Pb", "Pb", "Pb", "Pb", "Pb", "Pb", "Pb", "Pb", "Pb", "Pb"], "cell": [[5.649, 0.0, 0.0], [0.0, 5.649, 0.0], [0.137352, -0.149648, 49.131216]], "positions": [[1.548408, 1.261453, 49.131178], [1.411068, 1.411091, 7.989617], [1.41108, 1.411081, 15.979272], [4.237913, 1.411043, 7.9897], [4.237925, 1.411033, 15.979355], [1.548451, 4.0883, 49.131171], [1.411111, 4.237938, 7.98961], [1.411123, 4.237928, 15.979265], [4.237955, 4.23789, 7.989693], [4.237967, 4.23788, 15.979348], [5.6491, -1.1e-05, 1.995743], [5.649112, -2.1e-05, 9.985398], [5.649124, -3.1e-05, 17.975053], [2.8244, 2.824479, 1.997378], [2.824412, 2.824469, 9.987033], [2.824424, 2.824459, 17.976688], [1.412139, 1.412164, 3.994866], [1.412151, 1.412154, 11.984521], [1.412163, 1.412144, 19.974176], [4.236888, 1.412089, 3.99478], [4.2369, 1.412079, 11.984435], [4.236912, 1.412069, 19.97409], [1.412124, 4.236901, 3.994875], [1.412136, 4.236891, 11.98453], [1.412148, 4.236881, 19.974185], [4.236873, 4.236826, 3.994789], [4.236885, 4.236816, 11.984444], [4.236897, 4.236806, 19.974099], [5.648912, 1e-06, 5.993912], [5.648924, -9e-06, 13.983567], [2.824612, 2.824512, 5.992277], [2.824624, 2.824502, 13.981932], [2.824636, 2.824492, 21.971587], [0.0, -0.0, -0.0], [5.649012, -1e-05, 7.989655], [5.649024, -2e-05, 15.97931], [2.824512, 2.82449, 7.989655], [2.824524, 2.82448, 15.97931], [5.649006, -5e-06, 3.994828], [5.649018, -1.5e-05, 11.984483], [5.64903, -2.5e-05, 19.974138], [2.824506, 2.824495, 3.994828], [2.824518, 2.824485, 11.984483], [2.82453, 2.824475, 19.974138], [2.824536, -2.1e-05, 2.000396], [2.824548, -3.1e-05, 9.990051], [2.82456, -4.1e-05, 17.979706], [5.648976, 2.824503, 2.000388], [5.648988, 2.824493, 9.990043], [5.649, 2.824483, 17.979698], [2.824476, 1.1e-05, 5.989259], [2.824488, 1e-06, 13.978914], [5.649036, 2.824488, 5.989267], [5.649048, 2.824478, 13.978922], [5.64906, 2.824468, 21.968577], [1.183333, 1.65752, 23.903555], [1.225585, 1.611483, 32.260375], [1.267837, 1.565446, 40.617195], [3.977618, 1.150092, 24.06151], [4.01987, 1.104055, 32.41833], [4.062122, 1.058018, 40.77515], [3.967022, 1.161629, 0.000754], [1.692573, 4.475835, 24.060001], [1.734825, 4.429798, 32.416821], [1.777077, 4.383761, 40.773641], [4.486859, 3.968406, 24.217957], [4.529111, 3.922369, 32.574777], [4.571363, 3.876332, 40.931597], [4.476263, 3.979943, 0.157201], [0.174999, 0.124755, 26.165085], [0.217251, 0.078718, 34.521905], [0.259503, 0.032681, 42.878725], [2.653909, 2.611324, 26.165007], [2.696161, 2.565287, 34.521827], [2.738413, 2.51925, 42.878647], [1.727194, 1.096337, 28.406661], [1.769446, 1.0503, 36.763481], [1.811698, 1.004263, 45.120301], [4.562863, 1.67346, 28.236224], [4.605115, 1.627423, 36.593044], [4.647367, 1.581386, 44.949864], [1.149581, 3.906429, 28.242108], [1.191833, 3.860392, 36.598928], [1.234085, 3.814355, 44.955748], [3.98525, 4.483553, 28.071671], [4.027502, 4.437516, 36.428491], [4.069754, 4.391479, 44.785311], [5.495193, 5.501171, 21.956427], [5.537445, 5.455134, 30.313247], [5.579697, 5.409097, 38.670067], [5.621949, 5.36306, 47.026887], [3.058535, 2.968565, 30.313324], [3.100787, 2.922528, 38.670144], [3.143039, 2.876491, 47.026964], [5.659596, -0.011537, 24.060756], [5.701848, -0.057574, 32.417576], [5.7441, -0.103611, 40.774396], [2.835096, 2.812963, 24.060756], [2.877348, 2.766926, 32.417576], [2.9196, 2.720889, 40.774396], [2.8245, 2.8245, 0.0], [5.680722, -0.034555, 28.239166], [5.722974, -0.080592, 36.595986], [5.765226, -0.126629, 44.952806], [2.856222, 2.789945, 28.239166], [2.898474, 2.743908, 36.595986], [2.940726, 2.697871, 44.952806], [2.796947, 0.041719, 26.13717], [2.839199, -0.004318, 34.49399], [2.881451, -0.050355, 42.85081], [0.080196, 2.762568, 26.181108], [0.122448, 2.716531, 34.537928], [0.1647, 2.670494, 42.894748], [2.873245, -0.064792, 21.984342], [2.915497, 5.538171, 30.341162], [2.957749, 5.492134, 38.697982], [3.000001, 5.446097, 47.054802], [5.632247, 2.817322, 30.297224], [5.674499, 2.771285, 38.654044], [5.716751, 2.725248, 47.010864]]}, "structure_after_relaxing_A": {"symbols": ["O", "O", "O", "O", "O", "O", "O", "O", "O", "O", "O", "O", "O", "O", "O", "O", "O", "O", "O", "O", "O", "O", "O", "O", "O", "O", "O", "O", "O", "O", "O", "O", "O", "Ta", "Ta", "Ta", "Nb", "Nb", "Nb", "Nb", "Nb", "Nb", "Nb", "Nb", "K", "K", "K", "K", "K", "K", "K", "K", "K", "K", "K", "O", "O", "O", "O", "O", "O", "O", "O", "O", "O", "O", "O", "O", "O", "O", "O", "O", "O", "O", "O", "O", "O", "O", "O", "O", "O", "O", "O", "O", "O", "O", "O", "O", "O", "O", "O", "O", "O", "O", "Hf", "Hf", "Hf", "Sn", "Sn", "Sn", "Sn", "Sn", "Sn", "Sn", "Sn", "Sn", "Sn", "Pb", "Pb", "Pb", "Pb", "Pb", "Pb", "Pb", "Pb", "Pb", "Pb", "Pb", "Pb", "Pb"], "cell": [[5.649, 0.0, 0.0], [0.0, 5.649, 0.0], [0.137352, -0.149648, 49.131216]], "positions": [[1.479894, 1.27596, 48.959547], [1.411068, 1.411091, 7.989617], [1.382667, 1.408319, 15.974873], [4.237913, 1.411043, 7.9897], [4.210344, 1.407318, 15.978677], [1.564167, 4.162596, 49.025928], [1.411111, 4.237938, 7.98961], [1.38316, 4.235544, 15.975997], [4.237955, 4.23789, 7.989693], [4.211127, 4.23498, 15.980068], [5.672104, 0.020634, 1.960636], [5.649112, -2.1e-05, 9.985398], [5.629394, -0.003567, 17.970378], [2.7929, 2.785743, 2.035005], [2.824412, 2.824469, 9.987033], [2.791783, 2.816604, 17.970655], [1.406622, 1.369712, 4.012149], [1.412151, 1.412154, 11.984521], [1.379399, 1.395897, 19.989504], [4.242864, 1.371702, 3.993385], [4.2369, 1.412079, 11.984435], [4.193734, 1.397666, 19.949756], [1.403209, 4.206437, 3.996567], [1.412136, 4.236891, 11.98453], [1.369296, 4.222867, 19.978344], [4.238549, 4.207905, 3.979349], [4.236885, 4.236816, 11.984444], [4.186906, 4.240923, 19.942705], [5.643234, -0.012796, 5.993604], [5.648924, -9e-06, 13.983567], [2.826479, 2.815091, 5.996], [2.824624, 2.824502, 13.981932], [2.857169, 2.805621, 21.940904], [-0.005697, 0.001486, 0.015242], [5.649012, -1e-05, 7.989655], [5.733368, -0.002422, 15.973989], [2.824512, 2.82449, 7.989655], [2.912066, 2.821821, 15.979937], [5.648185, 0.114378, 4.017389], [5.649018, -1.5e-05, 11.984483], [5.764287, -0.006273, 19.964467], [2.818699, 2.942066, 3.970227], [2.824518, 2.824485, 11.984483], [2.938078, 2.824799, 19.975781], [2.824584, 0.026164, 1.98534], [2.824548, -3.1e-05, 9.990051], [2.866649, -0.003061, 17.959956], [5.642568, 2.852475, 1.987353], [5.648988, 2.824493, 9.990043], [5.694555, 2.819536, 17.96487], [2.823865, 0.02432, 5.998929], [2.824488, 1e-06, 13.978914], [5.646026, 2.850979, 5.998286], [5.649048, 2.824478, 13.978922], [5.689501, 2.831871, 21.989964], [1.207128, 1.631487, 24.031865], [1.225585, 1.611483, 32.260375], [1.269964, 1.561976, 40.629938], [3.970522, 1.142867, 24.039908], [4.01987, 1.104055, 32.41833], [4.063704, 1.05518, 40.777225], [4.223275, 1.355602, -0.102439], [1.69534, 4.476327, 24.014619], [1.734825, 4.429798, 32.416821], [1.778088, 4.380368, 40.776709], [4.448978, 4.008832, 24.171427], [4.529111, 3.922369, 32.574777], [4.575057, 3.871029, 40.92919], [4.299015, 4.225351, -0.010856], [0.125876, 0.087958, 26.172118], [0.217251, 0.078718, 34.521905], [0.251258, 0.019337, 42.886206], [2.686822, 2.660639, 26.172333], [2.696161, 2.565287, 34.521827], [2.753444, 2.523015, 42.88337], [1.729345, 1.097266, 28.375614], [1.769446, 1.0503, 36.763481], [1.838396, 0.974672, 45.101233], [4.566965, 1.682693, 28.235781], [4.605115, 1.627423, 36.593044], [4.663976, 1.588427, 44.959875], [1.141532, 3.904334, 28.247042], [1.191833, 3.860392, 36.598928], [1.225077, 3.797653, 44.961922], [3.965528, 4.507465, 28.106868], [4.027502, 4.437516, 36.428491], [4.061054, 4.399669, 44.83361], [5.517504, 5.624782, 21.940697], [5.542415, 5.470254, 30.315671], [5.579697, 5.409097, 38.670067], [5.654946, 5.403845, 47.041275], [3.051818, 2.961246, 30.315246], [3.100787, 2.922528, 38.670144], [3.110925, 2.83997, 47.018959], [5.681332, -0.015313, 24.071701], [5.701848, -0.057574, 32.417576], [5.744786, -0.107375, 40.777494], [2.837197, 2.817656, 24.061652], [2.877348, 2.766926, 32.417576], [2.921883, 2.718514, 40.774798], [2.814109, 2.823702, -0.018455], [5.678173, -0.033716, 28.24349], [5.722974, -0.080592, 36.595986], [5.772162, -0.130786, 44.965482], [2.85841, 2.797835, 28.241792], [2.898474, 2.743908, 36.595986], [2.940411, 2.689086, 44.955588], [2.816475, 0.042728, 26.151276], [2.839199, -0.004318, 34.49399], [2.88357, -0.054995, 42.860624], [0.094995, 2.760795, 26.15864], [0.122448, 2.716531, 34.537928], [0.165737, 2.666408, 42.895477], [2.961674, 0.035532, 22.11066], [2.914145, 5.541549, 30.33586], [2.957749, 5.492134, 38.697982], [3.007038, 5.431041, 47.054054], [5.633066, 2.812875, 30.298091], [5.674499, 2.771285, 38.654044], [5.708233, 2.706629, 47.041443]]}}, "run_times": ["r²SCAN relaxation of a strained layer in the DFT code, 4 runs (20 atoms): 31 to 62 s each on 16 vCPUs (AMD EPYC, Intel Xeon).", "r²SCAN bands and permittivity of a strained layer in the DFT code, 2 runs (20 atoms): 63 to 108 s each on 16 vCPUs (AMD EPYC).", "r²SCAN, HSE06, dielectric-dependent hybrid and spin–orbit levels of a strained layer in the DFT code, 2 runs (20 atoms): 105 to 344 s each on 16 vCPUs (AMD EPYC, Intel Xeon).", "r²SCAN relaxation of the superlattice (120 atoms): 269 s on 16 vCPUs (AMD EPYC)."]}